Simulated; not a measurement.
{"formula": "BaGe7P12", "space_group": "R-3", "property": "band gap", "method": {"name": "HSE06, without phonons or spin–orbit coupling, but for the values that name the coupling", "program": "dft", "known_error": "In our tests on 150 semiconductors to which it gave 1 to 4 eV, HSE06 missed the measured gap by 0.3 eV on average, and was up to about 1 eV too narrow in ionic ones."}, "notes": ["HSE06's band edges were sought on its k-mesh, at points where the ground state's bands lie at or near their edges, and where its own levels pointed to a narrower gap. So a place that symmetry doesn't fix is usually taken from those bands, and is only rough.", "Coordinates of k are in the reciprocal axes of the conventional cell."], "structure": {"cell": {"a": 12.728, "c": 9.342}, "sites": [["Ba", "3a", 0, 0, 0], ["Ge", "3b", 0, 0, 0.5], ["Ge", "18f", 0.0296, 0.4284, 0.0463], ["P", "18f", 0.0047, 0.5701, 0.7061], ["P", "18f", 0.067, 0.8945, 0.6816]], "relaxed_in": "r²SCAN", "starting_structure": "a calculated one from the Open Quantum Materials Database"}, "values": {"band_gap_eV": 1.62, "gap_type": "indirect", "valence_top_at": "zone-boundary point k = (0.5, 0, 0.5)", "conduction_bottom_at": "near k = (0.83, −0.4, 0.34)", "least_direct_gap_eV": 1.73, "least_direct_gap_at": "near k = (0.43, −0.07, 0.41)", "band_gap_with_spin_orbit_eV": 1.62}, "measured": ["Measured: band gap 1.6 eV (powder, diffuse reflectance)."], "ground_state": {"method": "r²SCAN", "program": "dft", "energy_above_hull_meV_per_atom": 0, "band_gap_eV": 1.28, "magnetic_order": "none"}, "notes_on_the_results": {"notes": ["At their nearest, the two edges' k-points lie 0.24 Å⁻¹ apart.", "Spin–orbit coupling doesn't change the gap in r²SCAN on this structure, and so is taken not to change HSE06's."]}, "run_times": {"this_property": ["HSE06 single point with band energies (20 atoms, 54 k-points, bands at 3 k-points): 2.6 min on 16 vCPUs (AMD EPYC).", "r²SCAN+SOC single point with band energies (20 atoms, 3×3×3 k-mesh, with a search for the band edges): 16 min on 16 vCPUs (AMD EPYC).", "Together these used 5.1 vCPU-hours.", "Of these, the runs added for a study of the band edges with spin–orbit coupling used 4.4 vCPU-hours."]}}